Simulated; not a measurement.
{"step": "Hf–O + H₂ → Hf–H + H–O", "site": "one of the stack's own Hf–O bonds", "place": "0.3 Å into the monoclinic HfO₂ from interface 1, monoclinic HfO₂(001) under amorphous SiO₂", "stack": "monoclinic HfO₂(001) on amorphous SiO₂", "series": ["the reactions of one bond (at Hf47–O265, one of the stack's own Hf–O bonds) in a stack of monoclinic HfO₂(001) on amorphous SiO₂, by the reagent", "the step X–Y + H₂ → X–H + H–Y (X and Y are the bond's own atoms), at the bonds of one interface in a stack of monoclinic HfO₂(001) on amorphous SiO₂, at interface 1, monoclinic HfO₂(001) under amorphous SiO₂"], "model": "The clean cell has 267 atoms and is 11.5 × 11.6 Å in the plane. It repeats 13 Å of monoclinic HfO₂ and 14 Å of amorphous SiO₂, with no vacuum. The periodic stack has 13 Å of monoclinic HfO₂(001), at its own lattice, and 14 Å of amorphous SiO₂, with two abrupt interfaces and no hydrogen. The glass was melted and quenched between the crystal's faces, with springs to keep the crystal whole, on the learned potential NEP89, and then annealed on the learned potential PET-MAD, while a restraint kept the layers from polarising along the normal. This one was chosen from 8 that r²SCAN relaxed, by their energies, gaps, built-in fields and odd coordinations. r²SCAN aged it by keeping whichever of 377 local disturbances lowered it, and relaxed its atoms and its period. It is one model of many possible local structures.", "method": "Plane-wave PAW DFT in our DFT code, with waves that fade out about a cutoff of 510 eV and end at 561, the one k-point (¼, ¼, ¼) and 0.01 eV of Gaussian smearing. A model of springs sketched routes for this step, with its possible partners and the sides from which they meet. PET-MAD and another learned potential followed those, and proposed 2 routes. The meta-GGA r²SCAN took a single point at each one's top, and relaxed the ends of each, with all atoms free in a fixed lattice. It ran a climbing-image nudged elastic band of five inner images on 1 of them. The screened hybrid HSE06 then relaxed that route's ends and band again. The values in the double range-separated hybrid HISS are single points on HSE06's structures. The values in r²SCAN+rVV10 and the GGA RPBE are single points on r²SCAN's structures. The periodic images of each stage's fitted dipole are removed by this study's own model of layered dielectrics. Every functional's start, top and end were solved with a search for lower electronic states. This is one step at one site of one model, and another mechanism can be lower. The energies have no vibrations, tunnelling or temperature.", "known_errors": "Against 10 measured activation energies of H₂'s reaction with dangling bonds and of the H's loss, with zero-point terms, HSE06 was 0.35 eV off on average (16% of their size). That missed our marks, but beat predicting no change between like cases. The others' mean misses were: HISS 0.36 eV (17%), r²SCAN 0.39 eV (18%). At the Si and Ge of a channel, its barriers counted from H₂ in the gas were on average 0.33 eV too low (21%), and its energies to free an H atom 0.48 eV too high (18%). Some of the measured barriers count from H₂ dissolved in the oxide, which could move that first error by 0.1 eV (6%) either way. Those are all in Si, SiGe, SiC or SiO₂, and no other material's, passivant's or step's energy was checked. In 162 cases drawn at random, a wider search from another seed found a top over 0.1 eV lower in r²SCAN for 11, by up to 1.05 eV (65% of its barrier). In 124 cases, VASP's r²SCAN barrier on the same structures differed by 0.01 eV on average (0.9%).", "conventions": "The reaction energy is the end's less the start's. Each is this route's own local minimum, with the reactants or the products side by side, and their lowest form can lie well under it. Atoms keep their numbers in the clean stack, but for added ones and the site's own H, which follow those, and z runs across the layers. Each near atom is given in one periodic image, so a bond may cross the cell's edge. An IAO charge is an atom's charge in our DFT code's intrinsic atomic orbitals.", "bonds_in_HSE06": {"broken": ["Hf47–O265", "H268–H269"], "formed": ["Hf41–H268", "Hf47–H268", "O265–H269"]}, "barrier_eV": {"HSE06": 1.67, "HISS": 1.78, "r²SCAN": 1.68, "r²SCAN+rVV10": 1.69, "RPBE": 1.68}, "reverse_barrier_eV": {"HSE06": 0.61, "HISS": 0.68, "r²SCAN": 0.54, "r²SCAN+rVV10": 0.53, "RPBE": 0.6}, "reaction_energy_eV": {"HSE06": 1.06, "HISS": 1.1, "r²SCAN": 1.15, "r²SCAN+rVV10": 1.17, "RPBE": 1.08}, "eV over the neutral site alone and H₂ in the gas": {"start": {"HSE06": 0.1, "HISS": 0.05, "r²SCAN": 0.02, "r²SCAN+rVV10": -0.1, "RPBE": 0.38}, "top": {"HSE06": 1.77, "HISS": 1.83, "r²SCAN": 1.7, "r²SCAN+rVV10": 1.6, "RPBE": 2.06}, "end": {"HSE06": 1.16, "HISS": 1.16, "r²SCAN": 1.17, "r²SCAN+rVV10": 1.07, "RPBE": 1.45}}, "agreement_of_the_functionals": {"spread_of_the_barrier": "0.11 eV, or 7% of HSE06's barrier", "all_give_the_reaction_energy_one_sign": true}, "paths": {"HSE06": {"distance_along_it_angstrom": [0.0, 1.05, 1.96, 3.55, 5.24, 6.89, 8.09], "uncorrected_energy_eV": [0.0, 0.0, 0.02, 0.15, 0.96, 1.67, 1.06], "lengths_angstrom": {"Hf41–H268": [4.75, 5.18, 4.51, 3.89, 3.11, 2.2, 1.9], "Hf47–O265": [2.39, 2.39, 2.39, 2.42, 2.89, 3.36, 3.5], "Hf47–H268": [3.15, 3.84, 3.38, 3.35, 2.43, 2.02, 1.92], "O265–H269": [4.17, 3.53, 4.11, 2.84, 2.07, 1.27, 0.97], "H268–H269": [0.75, 0.75, 0.74, 0.74, 0.74, 0.94, 1.97]}}, "r²SCAN": {"distance_along_it_angstrom": [0.0, 1.05, 1.2, 2.76, 4.56, 6.28, 7.47], "uncorrected_energy_eV": [0.0, 0.0, 0.0, 0.1, 0.93, 1.68, 1.15], "lengths_angstrom": {"Hf41–H268": [4.72, 5.14, 5.12, 3.89, 3.17, 2.19, 1.89], "Hf47–O265": [2.4, 2.41, 2.4, 2.42, 2.87, 3.37, 3.5], "Hf47–H268": [3.14, 3.83, 3.85, 3.4, 2.48, 2.01, 1.91], "O265–H269": [4.16, 3.57, 3.5, 3.04, 2.08, 1.26, 0.97], "H268–H269": [0.75, 0.75, 0.75, 0.74, 0.74, 0.95, 1.98]}}}, "hydrogen's_vibrations_in_r²SCAN": {"moving_atoms_with_all_others_held": ["H268", "H269"], "harmonic_modes_per_cm": {"start": [240, 293, 332, 465, 546, 4343], "top": ["696i", 812, 1088, 1432, 1648, 2068], "end": [614, 982, 1014, 1232, 1844, 3589], "H₂ in the gas": [4437]}, "zero_point_energy_to_add_eV": {"barrier": {"H": 0.051, "D": 0.036}, "top_over_H₂_in_the_gas": {"H": 0.16, "D": 0.11}, "reverse_barrier": {"H": -0.138, "D": -0.098}, "reaction_energy": {"H": 0.189, "D": 0.134}}}, "rates": {"about": "Estimates as (kT/h) exp(−barrier/kT), with any zero-point term above, and with no entropy or tunnelling. They are for atoms that already lie as at that end, so the supply of a reactant isn't in them. A barrier under 0.15 eV has none, nor has a path with no top between its ends, or an end that is held or that lies over a dip. The isotope ratio is from the harmonic partition functions of the modes above. An error of 0.1 eV is a factor of 18 at 125 °C, and of 6 at 400 °C.", "forward at 125 °C": {"log10_per_second": {"HSE06": -8.9, "HISS": -10.3, "r²SCAN": -9.0, "r²SCAN+rVV10": -9.1, "RPBE": -9.0}, "spread_in_decades": 1.4, "rate_over_that_with_D_for_every_moving_H": 1.4}, "forward at 400 °C": {"log10_per_second": {"HSE06": 0.3, "HISS": -0.6, "r²SCAN": 0.2, "r²SCAN+rVV10": 0.1, "RPBE": 0.2}, "spread_in_decades": 0.9, "rate_over_that_with_D_for_every_moving_H": 1.7}, "reverse at 125 °C": {"log10_per_second": {"HSE06": 6.9, "HISS": 6.1, "r²SCAN": 7.8, "r²SCAN+rVV10": 8.0, "RPBE": 7.1}, "spread_in_decades": 1.9, "rate_over_that_with_D_for_every_moving_H": 3.6}, "reverse at 400 °C": {"log10_per_second": {"HSE06": 9.6, "HISS": 9.1, "r²SCAN": 10.1, "r²SCAN+rVV10": 10.2, "RPBE": 9.7}, "spread_in_decades": 1.1, "rate_over_that_with_D_for_every_moving_H": 2.3}}, "electrons_in_HSE06": {"gap of monoclinic HfO₂, eV": 5.68, "start": {"iao_charges": {"H268": 0.04, "H269": -0.02, "Hf47": 1.64, "O265": -0.84}}, "top": {"iao_charges": {"H268": -0.17, "H269": 0.25, "Hf47": 1.55, "O265": -0.83}, "localised orbitals over the valence edge of monoclinic HfO₂": [{"eV": 0.57, "spin": "both", "filling": 1.0, "largest_shares": {"O265": 0.24, "H268": 0.22, "O129": 0.1, "O266": 0.08}}]}, "end": {"iao_charges": {"H268": -0.27, "H269": 0.43, "Hf47": 1.55, "O265": -0.77}, "localised orbitals over the valence edge of monoclinic HfO₂": [{"eV": 0.71, "spin": "both", "filling": 1.0, "largest_shares": {"H268": 0.41, "O129": 0.1, "O105": 0.07, "O241": 0.06}}]}}, "ends_in_HSE06": {"start": [{"atom": "H268", "bonds_angstrom": {"H269": 0.747}}, {"atom": "H269", "bonds_angstrom": {"H268": 0.747}}, {"atom": "Hf47", "bonds_angstrom": {"O241": 1.942, "O245": 2.024, "O129": 2.116, "O138": 2.208, "O117": 2.249, "O265": 2.389, "O105": 2.633}}, {"atom": "O265", "bonds_angstrom": {"Si166": 1.631, "Hf41": 2.003, "Hf47": 2.389}, "bond_angles_degrees": [96.1, 109.2, 133.8]}], "end": [{"atom": "H268", "bonds_angstrom": {"Hf41": 1.897, "Hf47": 1.915}, "bond_angles_degrees": [127.7]}, {"atom": "H269", "bonds_angstrom": {"O265": 0.966}}, {"atom": "Hf47", "bonds_angstrom": {"H268": 1.915, "O241": 1.974, "O245": 2.069, "O129": 2.121, "O138": 2.193, "O117": 2.227, "O105": 2.568}}, {"atom": "O265", "bonds_angstrom": {"H269": 0.966, "Si166": 1.673, "Hf41": 2.241}, "bond_angles_degrees": [100.6, 112.2, 118.0]}]}, "near_atoms_in_HSE06_angstrom": {"start": {"H269": [-3.19, 0.87, 1.03], "H268": [-2.52, 1.19, 0.94], "O265": [0.72, 0.09, -0.2], "Hf41": [0.6, -1.24, -1.7], "O145": [-1.01, -1.79, -0.25], "O245": [-0.5, 2.1, 1.08], "Si166": [1.97, 0.72, 0.65], "Hf47": [-0.19, 2.18, -0.92], "O138": [1.87, 2.21, -0.12], "O105": [0.35, 0.52, -2.89], "O129": [-1.89, 1.26, -1.78], "O260": [1.79, 0.52, 2.25], "Si152": [-0.37, -3.16, 0.36], "O116": [-1.28, -1.57, -2.75], "O130": [2.64, -1.0, -2.03], "O227": [1.02, -3.21, -0.49], "O266": [3.31, -0.09, 0.36], "O253": [-3.63, -1.02, -0.81], "O237": [-0.42, -3.19, 1.98], "O117": [1.08, 3.05, -2.56], "Hf37": [-1.51, 0.35, -3.85], "O241": [-1.09, 3.89, -0.92], "Hf43": [-3.89, 1.06, -1.64], "O199": [-1.83, 2.98, 3.14], "Hf45": [2.97, 3.39, -1.59], "O231": [-3.84, 0.27, 3.52], "O142": [-4.71, -1.34, 1.76], "O133": [-5.36, 0.52, -0.02], "O141": [-4.63, 2.85, -0.29]}, "top, those over 0.1 Å from the start": {"H269": [0.0, 0.0, 0.0], "H268": [-0.66, 0.26, -0.61], "O265": [1.06, -0.62, 0.31], "O145": [-1.01, -1.9, -0.25], "Si166": [2.15, 0.5, 0.76], "O138": [1.81, 1.78, -0.29], "O129": [-1.97, 1.41, -1.92], "O260": [2.08, 0.63, 2.36], "O227": [1.01, -3.36, -0.5], "O266": [3.59, -0.15, 0.49], "Hf45": [2.96, 3.29, -1.59]}, "end, those over 0.1 Å from the start": {"H269": [0.25, -0.55, 0.88], "H268": [-0.43, 0.23, -0.79], "O265": [1.12, -0.73, 0.5], "Hf41": [0.56, -1.15, -1.63], "O145": [-0.97, -1.89, -0.21], "O245": [-0.46, 1.92, 1.04], "Si166": [2.21, 0.51, 0.8], "Hf47": [-0.23, 2.12, -1.0], "O138": [1.81, 1.7, -0.29], "O129": [-1.98, 1.41, -1.96], "O260": [2.14, 0.68, 2.39], "Si152": [-0.36, -3.29, 0.36], "O130": [2.6, -0.9, -1.96], "O227": [1.02, -3.39, -0.47], "O266": [3.6, -0.18, 0.5], "Hf45": [2.98, 3.3, -1.61]}}, "run_times": ["r²SCAN relaxation in our DFT code (267 atoms): 128 s on 16 vCPUs (AMD EPYC).", "r²SCAN single point with a search for lower states in our DFT code, 4 runs (267 to 269 atoms): 174 to 471 s each on 32 vCPUs (AMD EPYC, Intel Xeon).", "sketches of the reaction's routes from a model of springs: 3 s on 2 vCPUs (Intel Xeon).", "searches for saddles and their ends with a learned potential, and not DFT (269 atoms): 31 s on one shared H100.", "r²SCAN single point in our DFT code, 2 runs (269 atoms): 116 to 142 s each on 16 vCPUs (Intel Xeon).", "r²SCAN relaxation of a reaction's end in our DFT code, 4 runs (269 atoms): 228 to 444 s each on 16 vCPUs (AMD EPYC, Intel Xeon).", "search of the reaction's routes with the learned potential PET-MAD (269 atoms): 884 s on 16 vCPUs (Intel Xeon).", "r²SCAN elastic band in our DFT code (269 atoms): 894 s on 32 vCPUs (AMD EPYC).", "HSE06 relaxation in our DFT code (267 atoms): 445 s on 32 vCPUs (AMD EPYC).", "HSE06 single point with a search for lower states in our DFT code (267 atoms): 61 s on one H200.", "HSE06 relaxation of a reaction's end in our DFT code (269 atoms): 651 s on 32 vCPUs (Intel Xeon).", "HSE06 relaxation of a reaction's end in our DFT code (269 atoms): 25 s on one H100.", "HSE06 elastic band in our DFT code (269 atoms): 218 s on one H100.", "HSE06 single point with a search for lower states in our DFT code, 3 runs (269 atoms): 63 s each on one H100.", "HISS single point with a search for lower states in our DFT code, 3 runs (269 atoms): 80 to 83 s each on one H100.", "HISS single point with a search for lower states in our DFT code (267 atoms): 89 s on one H200.", "RPBE single point with a search for lower states in our DFT code, 4 runs (267 to 269 atoms): 86 to 133 s each on 32 vCPUs (AMD EPYC, Intel Xeon).", "r²SCAN+rVV10 single point with a search for lower states in our DFT code, 4 runs (267 to 269 atoms): 108 to 155 s each on 32 vCPUs (AMD EPYC, Intel Xeon).", "r²SCAN displacements of hydrogen in our DFT code, 3 runs (269 atoms): 974 to 1,137 s each on 16 vCPUs (AMD EPYC, Intel Xeon)."]}